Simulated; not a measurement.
{"formula": "AgGaAl4S8", "space_group": "P-42m", "property": "effective masses", "method": {"name": "r²SCAN without spin–orbit coupling or phonons, as the bare bands' conductivity masses, averaged over each edge's carriers at 300 K", "program": "The DFT code and BoltzTraP2 26.3.1", "known_error": "In our tests against HSE06 with spin–orbit coupling, r²SCAN's mean masses were 8% off for the electrons of 12 semiconductors and 13% off for the holes of nine, which were mostly too light."}, "notes": ["A carrier's mass is the harmonic mean over directions.", "The distance to the next band is the least at one k-point, among the states within 0.1 eV of the edge.", "Spin–orbit coupling splits a degenerate valence top, and can make the holes' density-of-states mass lighter.", "Values are capped at 50 mₑ. A heavier mass is only rough, and the interpolation's noise can make it far too light.", "The remaining notes are on the crystal's structure and ground state.", "r²SCAN puts Cu's and Ag's filled d levels too high, so such a compound's gap is typically 0.6 to 1.1 eV too narrow, and can close."], "values": {"electron_mass_mₑ": 0.73, "electron_masses_by_direction_mₑ": {"in the ab plane": 0.58, "along c": 1.4}, "electron_density_of_states_mass_mₑ": 0.67, "effective_density_of_conduction_states_at_300_K_per_cm3": 1.4e+19, "conduction_bottom_at": "Γ", "distance_to_the_next_conduction_band_eV": 0.11, "hole_mass_mₑ": 1.3, "hole_masses_by_direction_mₑ": {"in the ab plane": 0.88, "along c": "over 50"}, "hole_density_of_states_mass_mₑ": 4.7, "effective_density_of_valence_states_at_300_K_per_cm3": 2.6e+20, "valence_top_at": "M", "distance_to_the_next_valence_band_eV": 0.0}, "structure": {"cell": {"a": 5.198, "c": 11.248}, "sites": [["Ag", "1a", 0, 0, 0], ["Ga", "1b", 0.5, 0.5, 0.5], ["Al", "4m", 0, 0.5, 0.2605], ["S", "4n", 0.2408, 0.2408, 0.387], ["S", "4n", 0.2596, 0.2596, 0.8502]], "relaxed_in": "r²SCAN", "starting_structure": "a calculated one, made by putting other elements into a structure from the Materials Project or the Crystallography Open Database and relaxing it with the learned potential PET-OMat"}, "ground_state": {"method": "r²SCAN", "program": "dft", "energy_above_hull_meV_per_atom": 16, "magnetic_order": "none"}, "notes_on_the_results": {"notes": ["Holes, whose edge lies at M: 0.88 mₑ in the ab plane and over 1800 along c, with a harmonic mean of 1.32. Their density-of-states mass, with all bands and valleys, is 4.72 mₑ. Two bands meet at the edge."]}, "run_times": {"this_property": ["r²SCAN single point with band energies, 2 runs (14 atoms, 32 k-points): 13 s (bands at 1 k-point) and 29 s (bands at 30 k-points) on 4 vCPUs (AMD EPYC).", "r²SCAN single point with band energies, 5 runs (14 atoms, 32 k-points): from 22 s (bands at 142 k-points) to 50 s (bands at 320 k-points) on 16 vCPUs, summing to 3.0 min.", "BoltzTraP2, band interpolation and Boltzmann transport (14 atoms, 7 bands, 565 irreducible k-points): 15 s on 4 vCPUs (Intel Xeon).", "Together these used 52 vCPU-minutes."]}}